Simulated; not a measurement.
{"formula": "BaLaMg2Rh", "space_group": "P4/mmm", "property": "optical response and colour of a metal", "method": {"name": "r²SCAN", "program": "dft", "known_error": "In our tests on 21 metals, its reflectance near 633 nm missed the measured one by 4 percentage points in the median, but by 19 to 28 in copper, TiN and AuAl₂, and in an earlier test by 38 in VN."}, "notes": ["The spectrum is that of independent particles, without local fields or spin–orbit coupling. The free electrons' damping isn't calculated, but taken as 0.1 eV. The transitions between bands are smeared by 0.1 eV, and their lifetimes, which would smooth peaks and dips, are left out.", "A reflectance is a flat surface's at normal incidence, and the colour is that of its mirror reflection in daylight. They and ε are means over polarisations. The film is free-standing and has that mean ε, and the sunlight is AM1.5G. The sphere is far smaller than the wavelength, and a value for a range is a mean over photon energy.", "r²SCAN misplaces the f levels of La, so the transitions from or to them are unreliable.", "The lowest plasmon is taken as the first energy at which ε₁ rises through zero with an ε₂ under 2, or under 5 if that zero is sharp. The strongest peak of energy loss can lie far higher. Over 8 eV ε₁ often grazes zero, so the plasmon can be many eV wide, and another zero could have counted. Its energy hasn't been tested against measurement."], "structure": {"cell": {"a": 5.383, "c": 5.258}, "sites": [["Ba", "1a", 0, 0, 0], ["La", "1c", 0.5, 0.5, 0], ["Mg", "2e", 0, 0.5, 0.5], ["Rh", "1d", 0.5, 0.5, 0.5]], "relaxed_in": "r²SCAN", "starting_structure": "a calculated one from the Alexandria database"}, "values": {"unscreened_plasma_energy_of_free_electrons_eV": 3.83, "least_unscreened_plasma_energy_over_polarisations_eV": 3.68, "polarisation_of_plasmon_and_onset": "along c", "lowest_plasmon_eV": 11.06, "interband_onset_eV": null, "reflectance_percent": {"450 nm": 47, "550 nm": 50, "633 nm": 50, "650 nm": 50}, "permittivity_at_633_nm": {"ε1": 1.5, "ε2": 13}, "interband_ε2": {"0.5 eV": 21, "0.75 eV": 18, "1 eV": 10, "1.25 eV": 11, "1.5 eV": 15, "2 eV": 13, "3 eV": 11, "5 eV": 4.9}, "colour_CIELAB": {"L*": 75, "a*": 1, "b*": 2, "C*": 3}, "sunlight_absorbed_by_an_opaque_piece_percent": 50, "daylight_through_a_10_nm_film_percent": 33, "width_of_hyperbolic_range_eV": 0.0, "absorption_of_a_small_sphere_in_water_um2_per_um3": {"400 to 700 nm": 21, "700 to 1350 nm": 8.3}, "mean_interband_ε2_from_800_to_2500_nm": 14}, "ground_state": {"method": "r²SCAN", "program": "dft", "energy_above_hull_meV_per_atom": 41, "magnetic_order": "none"}, "notes_on_the_results": {"notes": ["The free electrons' plasma energy is 3.83 eV (3.7 across c and 4.1 along c). The plasmon is given for light polarised along c, where the crystal conducts best. That polarisation's ε₁ first rises through zero at 0.98 eV, but with an ε₂ of 8.1 that is too damped to count as a plasmon. The lowest zero that is sharp, or has little loss, is the plasmon at 11.06 eV.", "Up to 8 eV, the mean ε₂ of the transitions between bands has a local peak of 15 at 1.6 eV. For light polarised along c, the ε₂ of the transitions between bands is already over 1 at 0.3 eV, the lowest energy that is looked at, so no onset is given. A clear window, in which it stays under 1 just above the plasmon, is looked for only where the plasmon lies under 5 eV.", "At 633 nm, by axis, ε is −3.8 + 14i across c and 12 + 13i along c. Depending on the polarisation, it reflects 54% across c and 41% along c, a contrast of 13 points.", "Between 0.5 and 5 eV, a small sphere of it in water absorbs with its most prominent peak at 3.48 eV, where its cross-section for each volume is 51 μm² per μm³ and ε is −1.5 + 5.2i for the polarisation that absorbs most. By 5 eV that cross-section has risen further, to 109. The sphere's plasmon needs ε₁ near −3.5 and a small ε₂.", "From 1.61 eV to 2.79 eV, ε₁ is negative for one polarisation and positive for another, and that is the widest of several such stretches. But to count as hyperbolic it has to be larger in size than ε₂ in both, and no such range is 0.05 eV wide. Within that stretch it comes nearest at 2.16 eV, where ε is −3.7 + 10i across c and 17 + 16i along c."]}, "run_times": {"this_property": ["r²SCAN single point with independent-particle optics (5 atoms, 392 k-points, 196-point k-mesh for the optics, 94 bands, k·p interpolation between the k-points): 57 s on 4 vCPUs (Intel Xeon)."]}}